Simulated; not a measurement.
{"film": "amorphous Ga₂O₃", "guest": "Ta", "method": "Plane-wave PAW DFT in our DFT code, at Γ, in fixed periodic cells with one added atom of the guest. Many starts were proposed by a learned potential, and r²SCAN found every structure here, with a cutoff of 330 eV, coarse grids and a held total spin. Energies are single points at those structures, with a free spin and the program's search for lower electronic states, in r²SCAN, r²SCAN+rVV10 and PBEsol at 570 eV, and in HSE06 and DD-PBE0 at 510 eV. (The cutoffs are smooth, and the program's warnings quote their upper ends, 10% higher.) Another method may prefer another site, spin or path than r²SCAN's. DD-PBE0 is PBE0 with 1/ε∞ of exact exchange, here 0.29. A full shell with a wide gap was tested for a magnetic state only in r²SCAN. There is no spin–orbit coupling, and no thermal or zero-point term. A cell's highest filled and lowest empty Kohn–Sham levels are given where they lie at the guest, shifted for its images, which can put them outside the gap.", "cells": "The film is modelled by 6 periodic cells, with no surface, which were chosen from 8 for a low energy and a wide gap. First the learned potential PET-MAD-S 1.6 quenched them from the melt at a median rate of about 50 K/ps, with springs to keep hot anions from pairing. r²SCAN, in an earlier build of our DFT code, then aged each by keeping whichever of over 100 local disturbances lowered it, and r²SCAN+rVV10 relaxed it to zero stress. This record uses 2 of them.", "check_against_measurements": "We found no measured energy of solution or charge level to check these against. Ten ions' bonds in silica, two silicate glasses and As₂Se₃ were a mean of 3.7% from those in X-ray absorption, and mostly too long, which missed our mark of 3%. The measured ions have compensating charges nearby, which these lack, and six are in a glass of another composition.", "known_errors": "Cells scatter by a median 0.14 eV, and in 10 trials another seed's first search moved the stablest energy by a mean of 0.15 eV (each about 6% of a typical one), and at worst by 0.65 eV. In cells four times as large, 9 energies at charge +1 moved by a mean of 0.02 eV (about 1%), 16 at +2 by 0.10 eV (2%), and 10 at higher charges by 0.25 eV (5%), and at worst by 0.53 eV. About a tenth of charged sites have a potential that is centred away from the guest, and can be further off. VASP's r²SCAN, at the same structures, differed from 21 energies of solution by a mean of 0.04 eV (1.5%). A search twice as hard found a site over 0.1 eV lower for 16 of 81 charges, and ended that much higher for 3. Real films have rarer and deeper sites, and other defects, than a few small cells do, and their density may differ.", "film_alone": {"atoms_in_a_cell": {"Ga": 42, "O": 63}, "density_g_per_cm3": 5.33, "r²SCAN_permittivity_at_Γ_as_a_median_of_three_cells": {"static": 11.27, "optical": 3.47}, "gap_at_Γ_eV": {"r²SCAN": 2.6, "r²SCAN+rVV10": 2.55, "PBEsol": 1.95, "HSE06": 3.78, "DD-PBE0": 4.93}}, "definitions": "An energy of solution is that of moving one atom from its own crystal (bcc Ta, relaxed in each semilocal method on a dense mesh), or from the vacuum, to the lowest site found in a cell. Any electrons go to or from the middle of that method's gap. A real contact sets another Fermi level, and each eV higher adds the charge × 1 eV, so a negative energy needn't mean that the metal dissolves. A charge is the whole cell's, and needn't be the guest's oxidation state. Its images are corrected by Kumagai and Oba's scheme. Charges from 0 to +5 were tried. A learned potential relaxed over 100 starts in a cell, in its voids and its bonds, and at each charge r²SCAN relaxed the lowest few and some others. In cell 1 r²SCAN also started from low sites found there for Nb, Sb and Re. In cell 2 r²SCAN also started from low sites found there for Sb, Re and Nb. The guest replaces no atom, so a slow reaction with the film could end lower. A charge has values only if r²SCAN leaves no loose electron, hole or spin in the film in at least half of the cells, though the film's own bonds may take up or give a pair of electrons. A level under 0 or over the gap lies in a band. Two of the film's atoms count as bonded up to 0.33 Å over their covalent radii's sum, unless both are Si, Ge, B or P and they share two or more N, O or C neighbours. A bond is listed as broken or made only if their distance also changes by over 0.5 Å, and a metal's contacts with metals, Si or Ge aren't listed.", "references'_moments_μB": {"the_free_atom": 3.0}, "methods_agree_on": {"the_sign_from_its_crystal": true, "the_sign_from_the_free_atom": true}, "doubts": ["Some of these results are doubtful; see the notes after them."], "notes_on_the_results": {"doubts": ["The search found the cell lower at mid-gap at charge +4, which has no value.", "At charge +1 in cell 1, in r²SCAN, r²SCAN+rVV10, PBEsol, HSE06 and DD-PBE0, an electron lies in the film, away from the guest.", "At charge +1 in cell 1, the program questions the state or energy in HSE06 and DD-PBE0 (gap_may_close).", "At charge +1 in cell 2, the charge may only just stay at the guest, as it didn't in the search's first look, which can have been at another site."]}, "run_times": ["the guest's starting places, by geometry alone, 2 runs: 5 to 6 s each on 4 vCPUs (AMD EPYC 9755).", "relaxations with a learned potential, and not DFT, 24 runs (106 atoms): 5 to 32 s each on one shared H100.", "relaxations at each charge, in r²SCAN at the searches' cutoff, in our DFT code, 2 runs (106 atoms): 96 to 143 s each on one H100.", "relaxations at each charge, in r²SCAN at the searches' cutoff, in our DFT code, 9 runs (106 atoms): 153 to 1,611 s each on 4 vCPUs (AMD EPYC 9755).", "relaxations of the film with the guest taken out, in r²SCAN at the searches' cutoff, in our DFT code, 6 runs (105 atoms): 368 to 692 s each on 4 vCPUs (AMD EPYC 9755).", "single points in r²SCAN, with the search for lower states, in our DFT code, 6 runs (105 atoms): 80 to 206 s each on 8 vCPUs (AMD EPYC 9755).", "single points in r²SCAN, then r²SCAN+rVV10, then PBEsol, with the search for lower states, in our DFT code, 8 runs (105 to 106 atoms): 54 to 218 s each on 8 vCPUs (AMD EPYC, AMD EPYC 9755).", "single points in HSE06, then DD-PBE0, with the search for lower states, in our DFT code, 2 runs (105 atoms): 13 s each on one H200.", "single points in HSE06, then DD-PBE0, with the search for lower states, in our DFT code, 6 runs (106 atoms): 18 to 42 s each on one H100.", "the free atom in r²SCAN, in our DFT code (1 atoms): 185 s on 8 vCPUs (Intel Xeon).", "the free atom in r²SCAN+rVV10, in our DFT code (1 atoms): 312 s on 8 vCPUs (Intel Xeon).", "the free atom in PBEsol, in our DFT code (1 atoms): 91 s on 8 vCPUs (AMD EPYC).", "the free atom in HSE06, in our DFT code (1 atoms): 146 s on 8 vCPUs (AMD EPYC).", "the free atom in DD-PBE0, in our DFT code (1 atoms): 371 s on 8 vCPUs (Intel Xeon Platinum 8259CL).", "the guest's own crystal, relaxed in r²SCAN, in our DFT code (1 atoms): 25 s on 8 vCPUs (Intel Xeon).", "the guest's own crystal, relaxed in r²SCAN+rVV10, in our DFT code (1 atoms): 25 s on 8 vCPUs (Intel Xeon).", "the guest's own crystal, relaxed in PBEsol, in our DFT code (1 atoms): 19 s on 8 vCPUs (AMD EPYC)."]}